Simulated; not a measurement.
{"material": "amorphous Si₅₇B₂₃La₂₀ oxide", "nominal_atomic_percent": {"B": 8.26, "La": 7.18, "O": 64.09, "Si": 20.47}, "how_its_cells_were_made": "The learned potential PET-MAD-S 1.6 cooled 6 melts of about 103 atoms (starting temperature 3800 to 4400 K) at 100 to 120 K/ps, with its pressure corrected to DFT's, to 45% of their starting temperature, and then to 300 K in a few ps. VASP, in r²SCAN+rVV10 without spin, then relaxed each glass's atoms and volume at 0 K. Springs kept the hot anions from pairing. So fast a quench leaves more disorder than a real glass has, and the composition may really crystallise or unmix.", "cell": "Number 5 of 6. One cell's values scatter about the glass's.", "atoms_in_the_cell": {"B": 9, "La": 7, "O": 66, "Si": 21}, "structure": {"method": "A learned potential's quench, last relaxed in r²SCAN+rVV10 by our DFT code.", "cubic_cell_side_angstrom": 11.189, "positions_angstrom": {"B": [[0.37, 1.59, 6.91], [6.67, 4.31, 6.78], [10.25, 0.24, 3.41], [0.97, 7.44, 1.29], [6.78, 8.45, 10.28], [4.91, 2.61, 6.85], [4.22, 5.24, 4.01], [2.92, 10.94, 9.33], [2.38, 6.35, 8.54]], "La": [[6.38, 2.61, 3.57], [2.17, 3.15, 4.98], [5.98, 0.39, 10.89], [9.64, 4.61, 5.17], [3.59, 3.05, 10.09], [10.04, 9.36, 10.91], [9.0, 6.3, 8.87]], "O": [[3.97, 1.01, 3.59], [5.39, 8.44, 2.72], [10.95, 8.61, 8.89], [4.78, 7.76, 7.0], [5.73, 5.3, 7.05], [7.38, 7.7, 7.36], [7.34, 4.73, 3.74], [2.24, 9.79, 8.99], [4.12, 7.26, 0.74], [4.36, 2.98, 7.98], [6.98, 0.71, 2.22], [10.53, 4.85, 7.9], [7.5, 5.07, 10.04], [9.31, 5.25, 2.18], [8.15, 10.82, 0.21], [7.19, 6.73, 1.86], [4.35, 5.96, 2.87], [10.69, 4.67, 11.18], [1.76, 7.33, 7.86], [7.71, 9.26, 5.34], [0.19, 0.98, 3.33], [8.46, 2.36, 4.57], [7.98, 4.52, 6.87], [4.25, 3.89, 4.0], [7.09, 4.08, 1.29], [10.35, 2.07, 6.22], [2.07, 2.17, 2.21], [1.27, 0.86, 5.89], [4.21, 1.72, 6.0], [6.19, 10.04, 7.36], [2.19, 0.96, 9.54], [5.91, 0.0, 5.02], [4.19, 1.37, 0.94], [6.34, 8.78, 0.36], [1.67, 7.25, 0.15], [1.06, 9.49, 6.68], [0.71, 8.76, 1.72], [2.84, 8.18, 2.94], [8.05, 0.5, 6.48], [2.04, 5.01, 8.35], [4.24, 11.06, 9.53], [2.54, 10.69, 1.99], [8.75, 2.86, 10.75], [0.4, 6.39, 1.94], [8.05, 8.35, 9.91], [0.19, 2.57, 9.92], [3.97, 5.93, 5.2], [9.8, 7.01, 0.13], [1.2, 9.89, 4.13], [1.18, 2.79, 7.3], [0.93, 4.84, 5.86], [7.87, 9.3, 2.38], [6.11, 2.72, 10.47], [3.31, 10.46, 5.52], [9.67, 11.04, 2.24], [9.09, 6.87, 5.46], [9.68, 0.0, 4.62], [3.35, 6.63, 9.46], [0.05, 0.75, 8.0], [5.73, 8.39, 9.38], [3.04, 4.84, 0.15], [0.32, 3.55, 3.56], [6.11, 3.08, 6.32], [11.16, 0.06, 10.6], [10.68, 2.4, 1.26], [6.4, 6.99, 5.09]], "Si": [[3.06, 6.41, 11.04], [5.21, 6.48, 6.09], [10.33, 5.84, 1.05], [0.45, 2.35, 2.52], [10.33, 3.1, 11.04], [7.68, 5.26, 2.28], [1.17, 8.84, 8.17], [1.65, 10.48, 5.6], [1.82, 9.43, 2.73], [7.02, 10.53, 6.05], [7.33, 3.72, 10.85], [0.8, 4.42, 7.43], [0.53, 1.02, 9.5], [4.16, 7.47, 2.34], [3.19, 0.98, 2.12], [9.14, 1.26, 5.52], [4.34, 0.4, 5.07], [8.11, 10.84, 1.83], [5.98, 8.48, 7.81], [6.75, 8.28, 1.85], [7.76, 7.67, 5.72]]}}, "density": {"method": "The volume that VASP's r²SCAN+rVV10 gave after the learned potential's quench.", "known_error": "It was 4% from the measured density (root mean square) in 45 oxide glasses and dense films.", "g_per_cm3": 3.22}, "thermal_conductivity": {"method": "Calculated by the harmonic theory of Allen and Feldman, in r²SCAN+rVV10 without spin, by our plane-wave PAW DFT code. That relaxed the cell's atoms again at its volume, to 0.003 eV/Å, and found its force constants by perturbation theory, at 500 eV and Γ. They were interpolated to 4×4×4 wavevectors, with the long-ranged forces of the Born charges. A mode's diffusivity sums its couplings to the others by the heat flux, and we gave that sum's delta function a Gaussian's standard deviation of 1.4 meV, which is four spacings of the lower half of the modes. The modes have Bose–Einstein statistics, and the structure is frozen at every temperature. Anharmonicity, the long free paths of sound waves, any electrons' heat and a film's interfaces are left out.", "known_error": "It usually reads low, and it failed its check on films. For about 55 bulk oxide glasses at room temperature, it gave a median 0.8 of the measured value, and 0.65 to 1.1 for eight in ten. About a quarter of those were measured as diffusivities, which we multiplied by our own heat capacities. For 19 oxide and nitride films the median was 0.8 too, but that range was 0.5 to 1.6, and it predicted the changes between one laboratory's films no better than assuming none. In–Zn and In–Ga–Zn oxides read 0.45 to 0.75, and no oxide of Hf or Zr could be checked. Other temperatures are nearly unchecked, and the cold values can be much lower still, as Si₃N₄'s was at 100 K.", "at_300_k_w_per_m_k": 0.658, "along_x_y_and_z_at_300_k_w_per_m_k": [0.62, 0.772, 0.582], "by_temperature_w_per_m_k": {"100 K": 0.364, "150 K": 0.478, "200 K": 0.557, "250 K": 0.614, "300 K": 0.658, "400 K": 0.721, "500 K": 0.761, "600 K": 0.789}}, "dielectric_response": {"method": "Perturbation theory in r²SCAN+rVV10 by our DFT code, on a shifted 2×2×2 mesh, with the ions' part from the harmonic modes at Γ. One soft mode can dominate that part in a cell.", "known_error": "These weren't themselves checked against measurements. In 356 oxide cells both constants were a median 2% above those of a method in VASP, whose static constant erred by about 25% against measured oxides. That one was 1.6 to 1.8 times too high for five of nine films with much La or Zr, and only 0.4 to 0.6 of the four highest measured constants, those of Nb₂O₅, SrTa₂O₆, LaLuO₃ and a bismuth borate.", "electronic_dielectric_constant": 2.63, "static_dielectric_constant": 7.76, "mean_born_charges_e": {"B": 2.27, "La": 3.92, "O": -1.76, "Si": 3.25}}, "run_times": ["r²SCAN+rVV10 relaxation, perturbation theory with a field and Allen–Feldman sums in our DFT code (103 atoms): 631 s on 16 vCPUs (AMD EPYC)."]}